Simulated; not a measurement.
{"property": "capture of carriers at a defect's level", "host": "bixbyite In₂O₃", "formula": "In2O3", "space_group": "Ia-3", "defect": "N on a site of O next to N on a site of O", "symbol": "N_O–N_O", "level": "(+3/+2)", "series": ["Capture at the levels of N_O–N_O in bixbyite In₂O₃", "Capture at the (+3/+2) level of N_O in bixbyite In₂O₃, alone and with a neighbouring defect"], "method": "Every value is calculated by DFT, and not measured, in our plane-wave PAW DFT code. Each is under its method's name: the screened hybrid HSE06; DD-r²SCAN, which is r²SCAN with a share of 1/ε∞ = 0.232 of unscreened exact exchange; the middle-range hybrid HISS; or plain r²SCAN, whose gap is too narrow. The cell has 160 sites, on r²SCAN's lattice, with one mean-value k-point and smooth cutoffs centred on 510 eV (HSE06 and HISS) and 540 eV (DD-r²SCAN and r²SCAN). Each charge's start came from a search of many sites, shapes and spins in r²SCAN and HSE06, on an earlier build. HSE06 relaxed those starts. To find two states that a downhill path joins, one charge's structure is then given the other charge and relaxed. Each method relaxed both states at those spins, and followed each along the line through the minima, with closed shells kept unpolarised. Lower electronic states were searched for at both minima's structures, and not at the other points. The points take a looser SCF tolerance than the default, which moved a test's energy by under 0.2 meV. Where the carrier leaves its orbital on the defect, the difference of the two curves is extended as a straight line. Levels have Kumagai and Oba's correction (Phys. Rev. B 89, 195205), and count from that method's own band edges. The ions beyond the cell are added, as a second vibration that a point charge displaces, to the relaxation energies, Huang–Rhys factors, light, barriers and cross-sections. Cross-sections follow Alkauskas, Yan and Van de Walle (Phys. Rev. B 90, 075202), on each method's anharmonic curves. All take HSE06's electron–phonon coupling with the bands within 26 meV of the edge, uncorrected for the cell's charge, and a point charge's Sommerfeld factor at HSE06's harmonic mean mass. That analysis is by our own code. There is no spin–orbit coupling, dispersion term, vibrational entropy or narrowing of the gap by vibrations.", "lab_check": {"result": "This kind missed most of the marks that were set before it was compared with measurements. Only its levels passed. The figures are HSE06's, mostly for Si, Ge and GaN, and no gate oxide or silicon nitride was checked.", "levels": "Passed in HSE06 and DD-r²SCAN, and missed in the other two. 55 of 57 were found, and missed by 0.13 eV on average (10% of the gap), and by up to 0.67. DD-r²SCAN's missed by 0.13, HISS's by 0.18 and r²SCAN's by 0.28. Differences within a host missed by 0.14 eV, which is 90% of their mean size, though those over 0.2 eV had the right sign in 93% of pairs. The only three in oxides (Ga₂O₃ and ZnO) were all about 0.4 eV too shallow (34 to 71% of their depth). HSE06's gaps of GaN and AlN are 8% too narrow, and the other hybrids' 5 to 16% too wide. Oxides' gaps may be further off.", "relaxation_energies": "Missed. 20 were too large by 0.17 eV on average (53% of the measured mean), as an offset and not a factor, and the other hybrids' were larger still. In GaN about 0.07 eV of that comes from how the measured ones are defined. Changes within a host were good to 28%, and those over 0.1 eV had the right sign in 96% of pairs. Ten phonon energies were 37% too low, largely as they leave out the ions beyond the cell.", "light": "Missed. All 16 energies were too low, by 0.45 eV on average (17%; DD-r²SCAN's missed by 12% and HISS's by 11%) and by up to 1.3 in ZnO, though changes over 0.2 eV within a host all had the right sign. Ten widths in GaN were within 11% on average, but their order was unreliable.", "cross_sections": "Missed badly. 30 of 44 got a value. The 16 that release under three times their relaxation energy were off by a median factor of 10, and by up to 10⁵. The other 14 were off by a median factor of about 6,000, and by up to 10¹⁰ or more, nearly all too low, as were all 7 at attractive centres.", "barriers": "Missed. The cross-sections' own had a value for only 11, which missed by 0.02 eV on average, or as much as their size. Of the 16 classical barriers on the curves, 8 were under 0.1 eV, and the rest were 0.12 to 2.3 eV. So a high barrier or a small cross-section here doesn't show that the real capture is slow."}, "known_error": "A random sample, of 69 levels of 25 defects, was repeated in HSE06 in a cell about twice as large, at one k-point. In gaps over 2 eV the levels moved by 0.3% of the gap on average, the relaxation energies by 1.5% of their mean and the barriers by 5% of theirs. In narrower gaps those were 1.3%, 7% and 27%, the last mostly in a few cases. Cross-sections typically moved under twofold, but at worst by over 10⁵ (in Ge). By the later, fuller set of those repeats, about one in nine distances between the minima, and one in seven Huang–Rhys factors, moved by 10% or more. Searching 26 crossings in all coordinates changed their barriers by about 20% of their mean, and lowered 5 by over 0.1 eV. In a small cell, VASP's HSE06 repeated 172 sums of the two relaxation energies to 0.3% of their mean in the wider gaps, and to 0.5% in the narrower. In one more it ended in another electronic state, and was 55% higher. A barrier that rests on an extended curve is rough. Searching 61 defects again, with three times the random moves, found a lower state at 7 of their 183 stable charges (4%).", "definitions": "Q is the mass-weighted distance along the straight line from the higher charge's minimum (x = 0) to the lower's (x = 1). A charge's relaxation energy is its energy at the other's structure above its own minimum. Its phonon energy is from the cell's curvature along Q about that minimum, and its Huang–Rhys factor counts the phonons in its relaxation. A barrier on the curves is the least classical energy at which the two states meet, with the carrier at its band's edge. Tunnelling or a crossing off the line can make a real activation energy far lower, and a repulsive centre's field adds to it. Marcus's is (released − λ)²/4λ, for the mean relaxation energy λ, where the two are within twofold. A capture is inverted if it releases more than the final charge's relaxation energy. Light's energies are vertical ones, between the level and that band's edge. They're given where they lie in the gap and both charges keep the carrier on the defect, and don't show that it glows. A width is at half height, for a Gaussian. It takes one vibration along the line for all those in the cell, and so is narrower than they would give wherever soft and stiff ones both take part. A cross-section is for direct capture by many phonons alone, into one final structure, and is the coefficient over √(3kT/m), with the density-of-states mass. It leaves out capture through excited or hydrogen-like states, other vibrations, Auger capture and light, so a real one can be far larger. The carrier is taken to be in its band, though many oxides trap holes by themselves. A host's atom between the sites, with an empty site beside it, has sometimes just swung aside by about 1 Å, with its bonds whole. A small v is a vacancy.", "notes_with_values_in_HSE06_unless_they_name_another_method": ["In this host HSE06 traps a hole with no defect, about 0.12 eV from its band's edge. So a defect binds one only by as much as its level is deeper than that.", "Some of these results are doubtful; see the notes after them."], "band_gap_eV": {"HSE06": 2.6, "DD-r²SCAN": 3.52, "HISS": 3.55, "r²SCAN": 1.67}, "level_above_valence_band_eV": {"HSE06": 1.7, "DD-r²SCAN": 2.09, "HISS": 2.21, "r²SCAN": 0.86}, "distance_between_the_minima_u½Å": {"HSE06": 3.78, "DD-r²SCAN": 3.8, "HISS": 3.89, "r²SCAN": 3.44}, "longest_move_of_an_atom_Å": {"HSE06": 0.28, "DD-r²SCAN": 0.29, "HISS": 0.31, "r²SCAN": 0.21}, "part_of_each_relaxation_energy_from_ions_beyond_the_cell_eV": 0.22, "states": [{"charge": 3, "net_spin_μB": 1, "structure_in_HSE06": "One N lies 0.98 Å from a 4-fold site of O, with 1 N at 1.17 Å, 3 In at 2.34 to 2.86 Å and 2 O at 2.85 to 2.89 Å. One N lies 0.92 Å from a 4-fold site of O, with 1 N at 1.17 Å, 3 In at 2.40 to 2.75 Å and 3 O at 2.82 to 3.05 Å. Those two atoms are 1.17 Å apart.", "relaxation_energy_eV": {"HSE06": 1.25, "DD-r²SCAN": 1.33, "HISS": 1.42, "r²SCAN": 1.05}, "phonon_energy_meV": {"HSE06": 26, "DD-r²SCAN": 27, "HISS": 27, "r²SCAN": 26}, "Huang_Rhys_factor": {"HSE06": 43.0, "DD-r²SCAN": 44.0, "HISS": 47.0, "r²SCAN": 34.0}}, {"charge": 2, "net_spin_μB": 2, "structure_in_HSE06": "One N lies 0.88 Å from a 4-fold site of O, with 1 N at 1.28 Å, 3 In at 2.25 to 2.47 Å and 1 O at 2.84 Å. One N lies 0.88 Å from a 4-fold site of O, with 1 N at 1.28 Å, 3 In at 2.25 to 2.47 Å and 1 O at 2.84 Å. Those two atoms are 1.28 Å apart.", "relaxation_is_a_rough_one_from_an_extended_curve_in": "HSE06, DD-r²SCAN, HISS and r²SCAN", "relaxation_energy_eV": {"HSE06": 1.32, "DD-r²SCAN": 1.44, "HISS": 1.51, "r²SCAN": 1.16}, "phonon_energy_meV": {"HSE06": 27, "DD-r²SCAN": 27, "HISS": 28, "r²SCAN": 27}, "Huang_Rhys_factor": {"HSE06": 44.0, "DD-r²SCAN": 48.0, "HISS": 50.0, "r²SCAN": 38.0}}], "electron_capture": {"reaction": "N_O–N_O(+3) + e⁻ → N_O–N_O(+2)", "centre": "attractive", "energy_released_eV": {"HSE06": 0.9, "DD-r²SCAN": 1.43, "HISS": 1.33, "r²SCAN": 0.81}, "barrier_rests_on_an_extended_curve_in": "HSE06, DD-r²SCAN, HISS and r²SCAN", "barrier_on_the_curves_eV": {"HSE06": 0.04, "DD-r²SCAN": 0.0, "HISS": 0.01, "r²SCAN": 0.03}, "Marcus's_barrier_eV": {"HSE06": 0.03, "DD-r²SCAN": 0.0, "HISS": 0.0, "r²SCAN": 0.02}, "absorbed_light_that_frees_the_carrier_eV": {"HSE06": 2.16, "DD-r²SCAN": 2.76, "HISS": 2.75}, "doubts_on_the_cross_section": "The coupling along the line is very weak, as it is where symmetry forbids it, so other vibrations, or a band just past the edge, may carry the capture. An attractive centre often captures much faster through its hydrogen-like states.", "direct_multiphonon_cross_section_at_300_K_cm²": {"HSE06": 5.5e-17, "DD-r²SCAN": 2.3e-16, "HISS": 1.8e-16, "r²SCAN": 6.3e-17}, "its_range_among_the_hybrids_in_decades": 0.6, "in_HSE06": {"coupling_eV_per_u½Å": 0.0008, "coupling_taken_at": "N_O–N_O(+2)", "Sommerfeld_factor_at_300_K": 22.0, "coefficient_at_300_K_cm³_per_s": 1.4e-09, "cross_section_cm²": {"150 K": 7.3e-17, "450 K": 4.3e-17}, "its_activation_energy_near_300_K_eV": -0.01}}, "hole_capture": {"reaction": "N_O–N_O(+2) + h⁺ → N_O–N_O(+3)", "centre": "repulsive", "energy_released_eV": {"HSE06": 1.7, "DD-r²SCAN": 2.09, "HISS": 2.21, "r²SCAN": 0.86}, "barrier_on_the_curves_eV": {"HSE06": 0.06, "r²SCAN": 0.01}, "Marcus's_barrier_eV": {"HSE06": 0.03, "DD-r²SCAN": 0.09, "HISS": 0.1, "r²SCAN": 0.01}, "emitted_light_eV": {"HSE06": 0.45, "DD-r²SCAN": 0.76, "HISS": 0.8}, "its_width_at_0_K_eV": {"DD-r²SCAN": 0.46, "HISS": 0.47}, "doubts_on_the_cross_section": "In HSE06 the curves cross close to the minimum at which the coupling was taken, where a coupling that is linear in the move vanishes, so the cross-section may be off tenfold or more, mostly by being too small. A point charge overstates the repulsion of so heavy or weakly screened a carrier.", "direct_multiphonon_cross_section_at_300_K_cm²": {"HSE06": "under 1e-24", "DD-r²SCAN": "under 1e-24", "HISS": "under 1e-24"}, "in_HSE06": {"coupling_eV_per_u½Å": 0.0085, "coupling_taken_at": "N_O–N_O(+2)", "Sommerfeld_factor_at_300_K": 2.3e-10}}, "agreement_between_methods": {"the_level_lies": {"in the gap's upper half": "HSE06, DD-r²SCAN, HISS and r²SCAN"}, "the_lower_barrier_on_the_curves_is": {"neither, within 0.05 eV or both too high": "HSE06 and r²SCAN", "the electron's": "DD-r²SCAN and HISS"}, "the_electron's_capture_is": {"not inverted": "HSE06, DD-r²SCAN, HISS and r²SCAN"}, "the_hole's_capture_is": {"inverted": "HSE06, DD-r²SCAN and HISS", "not inverted": "r²SCAN"}, "range_of_λ_among_the_hybrids_as_percent_of_its_mean": 13}, "atoms_in_HSE06": {"orbital_that_takes_the_carrier": "By Löwdin's projections at x = 0.5 and one k-point, which can make like atoms differ, it has 39% on N2 (mostly p) and 39% on N1 (mostly p), and 0% on the half of the atoms that is furthest from the defect.", "bonds_and_near_distances_that_change_most_Å_from_+3_to_+2": ["In5–N1 2.861 → 2.474", "In4–N2 2.751 → 2.435", "In1–N2 2.398 → 2.248", "N1–N2 1.172 → 1.280", "In1–N1 2.336 → 2.248", "In6–O3 2.236 → 2.162"], "columns": "atom | place at x = 0, in Å from the defect's middle | move to x = 1, in Å | moments at x = 0 and 1, in μB | Bader charges likewise", "nearest_atoms": ["N1 | -0.39 -0.44 -0.02 | -0.25 0.09 0.08 | 0.37 0.75 | -0.38 -0.67", "N2 | 0.39 0.44 0.02 | -0.17 0.17 0.04 | 0.39 0.75 | -0.37 -0.67", "In1 | -0.23 0.14 -2.28 | 0.03 -0.01 0.18 | 0.03 0.07 | 1.92 1.92", "In2 | 2.48 0.36 1.30 | -0.09 0.04 -0.05 | 0.04 0.05 | 1.96 1.95", "In3 | -0.14 -2.52 1.26 | -0.01 0.09 -0.04 | 0.04 0.06 | 1.95 1.95", "In4 | -0.25 2.81 1.27 | -0.02 -0.11 -0.05 | 0.01 0.06 | 1.95 1.95", "O1 | 1.25 -1.12 2.21 | -0.01 0.02 0.00 | 0.02 0.02 | -1.30 -1.30", "O2 | 1.14 1.68 2.45 | 0.00 0.01 0.07 | 0.01 0.03 | -1.29 -1.30", "In5 | -2.91 -0.11 1.30 | 0.10 -0.03 -0.06 | 0.01 0.05 | 1.94 1.95", "O3 | -1.62 1.36 2.12 | -0.04 0.00 0.09 | 0.00 0.02 | -1.30 -1.30", "In6 | -2.44 2.69 3.71 | 0.00 0.00 0.01 | 0.00 0.00 | 1.98 1.98"]}, "curves_in_HSE06": {"columns": "x | Q in u½Å | the cell's energy in eV above its own minimum, of N_O–N_O(+3) | of N_O–N_O(+2). Brackets mark a point that the curve leaves out, as one charge's electrons are changing their state there or before it, and a dash one that wasn't obtained.", "points": ["-1.54 | -5.82 | (2.352) | (3.843)", "-1.05 | -3.97 | 1.376 | (2.157)", "-0.70 | -2.65 | 0.612 | (1.366)", "-0.35 | -1.34 | 0.150 | (0.911)", "0.00 | 0.00 | 0.000 | (0.765)", "0.25 | 0.95 | 0.071 | 0.648", "0.50 | 1.89 | 0.276 | 0.295", "0.75 | 2.84 | 0.601 | 0.075", "1.00 | 3.78 | 1.030 | 0.000", "1.34 | 5.08 | 1.788 | 0.150", "1.68 | 6.35 | 2.752 | 0.620", "2.00 | 7.57 | (3.699) | 1.430", "2.31 | 8.76 | – | 2.645"]}, "host_crystal": {"primitive_cell_Å": ["5.0785 5.0785 5.0785", "5.0785 -5.0785 -5.0785", "-5.0785 5.0785 -5.0785"], "supercell_matrix": [[-1, 1, 0], [-1, -1, -2], [-1, -2, -1]], "nearest_image_Å": 14.4, "means_over_directions_in_r²SCAN": {"optical_permittivity": 4.31, "static_permittivity": 10.5, "mean_longitudinal_optical_phonon_meV": 70}, "masses_of_one_band_and_valley_in_HSE06": {"electron": {"density_of_states": 0.22, "harmonic_mean": 0.22}, "hole": {"density_of_states": 5.0, "harmonic_mean": 4.4}}}, "notes_on_the_results": {"notes_with_values_in_HSE06_unless_they_name_another_method": ["When the lowest N_O–N_O(+3) was given an electron, a carrier stayed spread over the cell as it relaxed."]}, "run_times": ["HSE06 relaxation and search for lower electronic states in our DFT code, 4 runs (160 atoms): 24 to 42 s each on one H100.", "HSE06 in our DFT code: both charges' relaxations, the points of both curves, and the searches for lower electronic states (160 atoms): 340 s on one H100.", "HSE06 relaxation of the perfect supercell, and band edges in the primitive cell, in our DFT code (160 atoms): 18 s on one H200.", "HSE06 electron–phonon couplings with the band edges in our DFT code (160 atoms): 156 s on one H100.", "DD-r²SCAN in our DFT code: both charges' relaxations, the points of both curves, and the searches for lower electronic states (160 atoms): 396 s on one H100.", "DD-r²SCAN relaxation of the perfect supercell, and band edges in the primitive cell, in our DFT code (160 atoms): 17 s on one H100.", "HISS in our DFT code: both charges' relaxations, the points of both curves, and the searches for lower electronic states (160 atoms): 390 s on one H100.", "HISS relaxation of the perfect supercell, and band edges in the primitive cell, in our DFT code (160 atoms): 38 s on one H200.", "r²SCAN in our DFT code: both charges' relaxations, the points of both curves, and the searches for lower electronic states (160 atoms): 1,650 s on 32 vCPUs (AMD EPYC 9755).", "r²SCAN relaxation of the perfect supercell, and band edges in the primitive cell, in our DFT code (160 atoms): 28 s on 32 vCPUs (AMD EPYC)."]}